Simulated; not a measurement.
{"formula": "UB2O6", "space_group": "C2/c", "property": "lattice thermal conductivity", "of": {"temperature_K": 300}, "method": {"name": "the phonons' Boltzmann equation with three-phonon, four-phonon and isotope scattering, and wave-like tunnelling between branches, on forces from r²SCAN+rVV10", "program": "The DFT code, and phono3py 4.13, with our own scripts for the force constants, the four-phonon rates and the isotopes' scattering", "known_error": "In our test of r²SCAN+rVV10 near 300 K on 14 crystals of layers or chains, and none of molecules, it was typically a factor of 1.4 from the measured value, and mostly too high. Our first tests had four-phonon rates from the quartic constants alone. With this record's method, on r²SCAN's or r²SCAN+rVV10's forces from the DFT code, 68 crystals' conductivities near 300 K lay a median of 12% above their measured values, and missed them by a factor of 1.3 on average. Most of those have no molecular ion."}, "notes": ["The conductivity is a mean over directions, for the perfect lattice as it is at 0 K, whether or not that survives to this temperature.", "The force constants were fitted to the forces in 78 randomly displaced supercells, with Born charges found by perturbation theory with r²SCAN.", "Across weak bonds the value is the least sure: in three layered crystals, other random supercells moved it by 11 to 24%, and the ratio of the best direction to the worst by up to 37%.", "The strongest bonds set the cubic forces' share, which says little of a loosely held atom.", "The carriers' medians are weighted by the heat that each mode carries, and that of the free path needn't be the product of the other two. These medians follow whichever modes still carry the heat, so more scattering can raise them.", "The carriers' speed along a direction is only its part that way, and the figures that name no direction are of the mean.", "Branches are counted from the lowest at each wavevector.", "The phonons' mesh has 330 wavevectors, and a listed mode's share of the heat is that of all its equivalent wavevectors together. The modes nearest Γ also stand for the longer waves that the mesh misses, so their shares, and those of the lowest frequencies, depend on the mesh.", "Tunnelling between branches is in the conductivity, and is left out of the shares of the heat and of the medians.", "Wavevectors q are in the reciprocal axes of the conventional cell.", "The vibrations are calculated without spin–orbit coupling, which can shift them with such heavy atoms.", "The remaining notes are on the crystal's structure and ground state.", "Where empty 5f levels set the gap, that in r²SCAN+rVV10 can be far narrower than a hybrid functional's, and we haven't tested it against measurement.", "With spin–orbit coupling a gap in r²SCAN+rVV10 is usually too narrow, so it needn't be nearer the real one than the gap without."], "structure": {"cell": {"a": 12.511, "b": 4.169, "c": 10.215, "beta": 122.77}, "sites": [["U", "4e", 0, 0.2255, 0.25], ["B", "8f", 0.1998, 0.3682, 0.7511], ["O", "8f", 0.0913, 0.2307, 0.4565], ["O", "8f", 0.1046, 0.2586, 0.7608], ["O", "8f", 0.1994, 0.3021, 0.233]], "relaxed_in": "r²SCAN+rVV10", "starting_structure": "a measured one from the Crystallography Open Database"}, "values": {"conductivity_W_per_m_K": 5.4, "conductivity_by_axis_W_per_m_K": {"a": 4.7, "b": 10, "c": 2.3}, "principal_conductivities_W_per_m_K": [1.2, 4.7, 10], "isotopically_pure_conductivity_W_per_m_K": null, "conductivity_in_100_nm_grains_W_per_m_K": 4.7, "conductivity_by_axis_within_one_100_nm_grain_W_per_m_K": {"a": 3.8, "b": 9.1, "c": 1.9}, "frequency_below_which_heat_is_carried_in_100_nm_grains_cm-1": {"50%": 105, "90%": 725}, "percent_of_heat_by_the_lowest_three_branches_in_100_nm_grains": 26, "lattice_thermal_diffusivity_mm2_per_s": 2.6, "isochoric_heat_capacity_MJ_per_m3_K": 2.06, "heat_carriers": {"median_free_path_nm": 7.9, "median_speed_km_per_s": 3.4, "median_lifetime_ps": 3.2, "percent_of_heat_capacity_that_carries_half_the_heat": 5.5}, "heat_carriers_along_the_best_direction": {"median_speed_km_per_s": 3.4, "median_lifetime_ps": 1.6, "percent_of_heat_capacity_that_carries_half_the_heat": 5.0}, "heat_carriers_along_the_worst_direction": {"median_speed_km_per_s": 1.4, "median_lifetime_ps": 4.7, "percent_of_heat_capacity_that_carries_half_the_heat": 0.9}, "frequency_below_which_heat_is_carried_cm-1": {"50%": 87, "90%": 698}, "percent_of_heat_by_frequency_cm-1": {"0 to 100": 54, "100 to 200": 9, "200 to 300": 6, "300 to 400": 3, "400 to 500": 7, "500 to 600": 4, "600 to 700": 8, "700 to 800": 1, "800 to 900": 3, "900 to 1000": 4, "over 1000": 2}, "percent_of_heat_by_branch": {"1": 9, "2": 13, "3": 8, "4": 8, "5": 11, "6": 5, "7 to 54": 46}, "modes_that_carry_the_most_heat": [{"branch": 4, "at": "q = (0, 1/11, 1/5)", "equivalent_wavevectors": 4, "frequency_cm-1": 51, "speed_km_per_s": 6.1, "lifetime_ps": 8.1, "percent_of_heat": 2.1}, {"branch": 2, "at": "q = (1/3, 1/11, −1/5)", "equivalent_wavevectors": 4, "frequency_cm-1": 46, "speed_km_per_s": 3.6, "lifetime_ps": 21, "percent_of_heat": 2.0}, {"branch": 5, "at": "q = (1/3, 0, −1/5)", "equivalent_wavevectors": 2, "frequency_cm-1": 60, "speed_km_per_s": 6.0, "lifetime_ps": 8.9, "percent_of_heat": 1.5}, {"branch": 4, "at": "q = (0, 1/11, 0)", "equivalent_wavevectors": 2, "frequency_cm-1": 51, "speed_km_per_s": 6.3, "lifetime_ps": 9.9, "percent_of_heat": 1.4}, {"branch": 2, "at": "q = (1/3, 1/11, −2/5)", "equivalent_wavevectors": 4, "frequency_cm-1": 46, "speed_km_per_s": 3.4, "lifetime_ps": 18, "percent_of_heat": 1.3}, {"branch": 2, "at": "q = (0, 1/11, 1/5)", "equivalent_wavevectors": 4, "frequency_cm-1": 31, "speed_km_per_s": 3.8, "lifetime_ps": 13, "percent_of_heat": 1.2}, {"branch": 2, "at": "q = (1/3, 1/11, 0)", "equivalent_wavevectors": 4, "frequency_cm-1": 47, "speed_km_per_s": 3.4, "lifetime_ps": 14, "percent_of_heat": 1.2}, {"branch": 5, "at": "q = (1/3, 0, 0)", "equivalent_wavevectors": 2, "frequency_cm-1": 60, "speed_km_per_s": 6.0, "lifetime_ps": 7.4, "percent_of_heat": 1.1}], "heat_capacity_weighted_anharmonic_linewidth_percent_of_frequency": 2.2, "cubic_forces_at_classical_thermal_displacements_percent_of_harmonic": 16, "four_phonon_percent_of_heat_carrying_phonons_scattering": 9, "tunnelling_percent_of_conductivity": 6}, "ground_state": {"method": "r²SCAN+rVV10", "program": "dft", "energy_above_hull_meV_per_atom": 0, "magnetic_order": "none"}, "notes_on_the_results": {"notes": ["The isotopes' scattering is by Tamura's formula, with each atom's density of modes from our own sum over 18,518 wavevectors, in place of phono3py's widths.", "The four-phonon rates are our own sum of the golden rule. Beside the quartic constants, their amplitude has the cubic ones in second order, which cancel much of the quartic term where stiff bonds swing.", "Resonances, which the three-phonon rates already count, are subtracted from the four-phonon ones, and a rate that then falls below zero is set to zero.", "The isotopically pure conductivity isn't given, since it's sensitive to the four-phonon rates. A mode whose rate is set to zero may be left with hardly any scattering but the isotopes'.", "The direction of the lowest principal value lies along the normal to a and b.", "The conductivity along a may not be converged, since the mesh of phonons has no more wavevectors along a than the coarser one that checks it.", "The conductivity would be 10% higher without four-phonon scattering, and 4% lower in the relaxation-time approximation.", "Our own correction for the longest sound waves, which phono3py's mesh samples poorly, gives 7% of the conductivity.", "The grains' walls are taken to scatter every phonon. The conductivity in grains includes 0.31 W/(m K) of tunnelling, which was calculated again with the walls' scattering added to the modes' widths. The values by axis within one grain include tunnelling.", "Tunnelling isn't calculated again for the mean value without four-phonon scattering, but is held at 0.31 W/(m K).", "By the fitted force constants, the lowest optical mode at Γ is 24 cm⁻¹, moving the atoms mostly along b, with 69% of its kinetic energy on U and 25% on O; and the lowest mode of the waves that double the cell, at q = (0, 0, 1/2), is 15 cm⁻¹, with 68% of its kinetic energy on U and 26% on O. Under 40 cm⁻¹ the fit can be off by tens of cm⁻¹, and can hide a weak instability. A mode can be low because its atoms are heavy, so these shares needn't show which atom is held most loosely.", "A separate calculation of its harmonic spectrum, by frozen waves, found no imaginary mode at its own wavevectors."]}, "run_times": {"this_property": ["Drawing of randomly displaced supercells: 3 s on 4 vCPUs (AMD EPYC).", "r²SCAN+rVV10 single point, 80 runs: from 5 s (72 atoms, 3 k-points) to 22 s (90 atoms, 6 k-points) on 16 vCPUs, summing to 15 min.", "r²SCAN+rVV10 single point, 2 runs (54 atoms, 4 k-points): 20 s each on 4 vCPUs (AMD EPYC).", "r²SCAN DFPT permittivity and Born charges with their ground state (18 atoms, 81 k-points, 160-point k-mesh for the field's response in a reduced basis, 504-point k-mesh for the sum of the electric susceptibility): 2.9 min on 16 vCPUs (AMD EPYC).", "phono3py and our own script, phonon Boltzmann transport with three-phonon scattering and randomly sampled four-phonon processes, after a fit of force constants to given forces (18 atoms, 330 three-phonon q-points): 12 min on 16 vCPUs (AMD EPYC).", "Together these used 8.1 vCPU-hours."]}}